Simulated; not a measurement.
{"formula": "Y2Ir4InSn3", "space_group": "P-4m2", "property": "relaxed structure and formation energy", "method": {"name": "r²SCAN", "program": "our DFT code", "known_error": "On alloys and other crystals with few anions or none in our tests, it missed measured formation enthalpies by 0.05 eV per atom and volumes by 1.5% on average. Its competing phases and elements may have used any of our builds. Put on one zero, their energies agreed within 0.13 meV per atom in nine of ten, but about one magnetic run in fifty ended in another state."}, "notes": ["The values with spin–orbit coupling rest on a further run, with no atom moved. All the others leave it out. In our tests on six compounds, our DFT code and VASP differed by 0.01 eV per atom on average in the coupling's effect on the formation energy.", "The hull is built from a list of measured and predicted phases of these elements, in the same method. Most of those were relaxed by a learned potential and then loosely by DFT, which in a few left the potential's cell as it was.", "In our tests the cohesive energies of 22 transition metals missed by 0.4 eV per atom on average, and a compound carries its elements' errors in proportion.", "The states at the Fermi level are averaged over about 0.1 eV.", "A label such as Ir1 counts that element's sites, in the structure's order.", "Our list of phases has no other structure of this formula, so none was compared.", "r²SCAN puts grey tin, the reference for Sn, about 0.1 eV per atom too far below white tin, the metal (against the real difference in Mehl et al., arXiv:2010.07168). So a metal's formation energy can be about 0.1 eV too high for each Sn atom, as our fit to measured intermetallics also finds, with a wide scatter. That changes its energy above the hull only where elemental Sn is a competing phase."], "structure": {"cell": {"a": 4.321, "c": 11.21}, "sites": [["Y", "2g", 0, 0.5, 0.2429], ["Ir", "1a", 0, 0, 0], ["Ir", "1b", 0.5, 0.5, 0], ["Ir", "2g", 0, 0.5, 0.6417], ["In", "1c", 0.5, 0.5, 0.5], ["Sn", "1d", 0, 0, 0.5], ["Sn", "2g", 0, 0.5, 0.8693]], "relaxed_in": "r²SCAN", "before_relaxation": {"source": "a guess, made by putting other elements into a known structure and scaling its cell", "space_group": "P-4m2", "cell": {"a": 4.437, "c": 10.728}, "sites": [["Y", "2g", 0, 0.5, 0.254], ["Ir", "1a", 0, 0, 0], ["Ir", "1b", 0.5, 0.5, 0], ["Ir", "2g", 0, 0.5, 0.6315], ["In", "1c", 0.5, 0.5, 0.5], ["Sn", "1d", 0, 0, 0.5], ["Sn", "2g", 0, 0.5, 0.8709]]}}, "values": {"formation_energy_eV_per_atom": -0.559, "energy_above_hull_meV_per_atom": 116, "cohesive_energy_eV_per_atom": 5.45, "band_gap_eV": 0.0, "states_at_fermi_level_per_eV_per_atom": 0.62, "unenhanced_sommerfeld_coefficient_mJ_per_K2_per_mol_of_atoms": 1.46, "density_g_per_cm3": 11.24, "volume_Å3_per_atom": 20.93, "magnetic_order": "none", "formation_energy_with_spin_orbit_eV_per_atom": -0.543, "band_gap_with_spin_orbit_eV": 0.0, "states_at_fermi_level_with_spin_orbit_per_eV_per_atom": 0.58, "dimensions_of_bonding": 3, "is_polar": false, "nearest_neighbours_Å": {"Ir–Sn": 2.55, "Ir–In": 2.68, "Y–Sn": 3.3}, "neighbours": {"Y": "6 Sn (4 at 3.30 and 2 at 3.60 Å), 8 Ir (4 at 3.32 and 4 at 3.48 Å) and 2 In at 3.60 Å [1 more Sn at 4.19 Å]", "Ir1 and Ir2": "4 Sn at 2.61 Å, 4 Ir at 3.06 Å and 4 Y at 3.48 Å", "Ir3": "3 Sn (1 at 2.55 and 2 at 2.68 Å), 2 In at 2.68 Å and 4 Y at 3.32 Å", "In": "4 Ir at 2.68 Å, 4 Sn at 3.06 Å and 4 Y at 3.60 Å [distorted cuboctahedron]", "Sn1": "4 Ir at 2.68 Å, 4 In at 3.06 Å and 4 Y at 3.60 Å [distorted cuboctahedron]", "Sn2": "5 Ir (1 at 2.55 and 4 at 2.61 Å) and 4 Y at 3.30 Å"}, "lowest_mixture_of_other_formulas": [{"formula": "Ir3In3Sn4", "space_group": "Im-3m", "share_of_atoms": 0.333, "formation_energy_eV_per_atom": -0.346, "structure_is_from": "our own calculations"}, {"formula": "YIr2", "space_group": "Fd-3m", "share_of_atoms": 0.25, "formation_energy_eV_per_atom": -0.872, "structure_is_from": "the Materials Project"}, {"formula": "YIrSn", "space_group": "P-62m", "share_of_atoms": 0.25, "formation_energy_eV_per_atom": -0.91, "structure_is_by_analogy": true}, {"formula": "Y2Ir3Sn5", "space_group": "Cmc2_1", "share_of_atoms": 0.167, "formation_energy_eV_per_atom": -0.681, "structure_is_by_analogy": true}], "energy_above_that_mixture_meV_per_atom": 116}, "notes_on_the_results": {"notes": ["DFT reaches this structure both by itself and after a learned potential has taken the relaxation's first steps. No distortion of lower symmetry was looked for, except any that an order of spins or orbitals brings, so the crystal may be unstable against one.", "The formation energy is relative to hcp Y (ferromagnetic in r²SCAN, unlike the real metal; the moments lower that metal by about 40 meV per Y atom), fcc Ir, tetragonal In and grey Sn.", "No lower state came from starting with parallel or opposed spins."]}, "run_times": {"relaxation_and_ground_state": ["The learned potential PET-MAD, first guess at the structure, which DFT may not use (10 atoms): 12 s on 4 vCPUs (AMD EPYC).", "Our DFT code, r²SCAN single point, 10 runs: from 13 s (10 atoms, 50 k-points, spin-polarised) to 56 s (20 atoms, 72 k-points, spin-polarised, light settings) on 4 vCPUs, summing to 4.7 min.", "Our DFT code, r²SCAN single point, 2 runs (20 atoms, 72 k-points, spin-polarised, light settings): 25 to 26 s each on 16 vCPUs (AMD EPYC).", "Our DFT code, r²SCAN relaxation, 2 runs (10 atoms): 12 s (196 k-points, 6 steps) and 18 s (384 k-points, 5 steps) on 16 vCPUs (AMD EPYC).", "Our DFT code, r²SCAN relaxation (10 atoms, 72 k-points, 5 steps): 12 s on 4 vCPUs (AMD EPYC).", "Our DFT code, r²SCAN single point with band energies (10 atoms, 256 k-points, bands at 121 k-points): 13 s on 16 vCPUs (AMD EPYC).", "Our DFT code, r²SCAN single point with density of states (10 atoms, 147 k-points, 1,176-point k-mesh for the density of states): 12 s on 16 vCPUs (AMD EPYC).", "Our DFT code, r²SCAN+SOC single point with density of states (10 atoms, 147 k-points, 1,176-point k-mesh for the density of states): 41 s on 16 vCPUs (AMD EPYC).", "Together these used 60 vCPU-minutes."]}}